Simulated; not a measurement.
{"material": "amorphous Mg₀.₈Si₀.₂O₁.₀₃N₀.₁₁ on 4H-SiC", "family": "amorphous insulators on GaN and silicon carbide", "design": {"channel": "4H-SiC", "host": "Mg", "guest": "Si", "share": 0.2, "nitrogen": 0.1}, "what": "band alignment of amorphous Mg₀.₈Si₀.₂O₁.₀₃N₀.₁₁ on 4H-SiC(0001)", "method": "The line-up is the mean of 10 stacks in r²SCAN, and the insulator's edges are the median of 6 vibrating cells in dielectric-dependent PBE0. All were quenched with the learned potential PET-MAD. The channel's edges are HSE06's, with spin–orbit coupling. The code is our DFT code, but for the channel's lattice and spin–orbit shift and the permittivity, which are VASP's. The interfaces are abrupt, with no interlayer. A stack has a gap if r²SCAN gives it over 0.3 eV at its one k-point. The others are averaged in, and the barriers are unsound if they are the majority. The optical permittivity is from r²SCAN in VASP.", "check_against_measurements": {"summary": "Barriers for holes were compared with 18 photoemission values from three groups, mostly of simple oxides on GaN. A change of insulator within one group's values was 0.63 eV off, against 1.03 eV for predicting no change, but among the metal oxides alone it was hardly better than predicting no change. Barriers for electrons failed the same check (1.6 eV off, no better than no change), and oxynitrides, the interface's own dipole and the other properties are unchecked.", "properties": {"barrier for holes": {"bar": "missed, with an error in a change of 0.63 eV, where 0.5 was allowed and predicting no change gives 1.03", "least_change_taken_as_resolved": "0.65 eV"}}, "failed": {"barrier for electrons": "an error in a change of 1.63 eV, against a bar of 0.50 and 1.60 for predicting no change"}}, "known_limit": "Against 12 measured cases on GaN and SiC, ten of this method's conduction edges were within about 0.8 eV, as often high as low. MgO's was about 3 eV too low, and that of an oxide of Al and Ti 1.5 eV too high. So a change in the barrier for electrons between insulators was no better than predicting none.", "caveats": ["By our own rule, a cell is partly crystallised if its cations' strongest Bragg peak is over half a perfect crystal's. Glassy ones have 0.15 to 0.4 of it, and some lie between.", "The hybrid's gaps of these glasses can miss those of real films by about 2 eV either way. Silica's is 9.9 eV against a measured 8.9 (Afanas'ev and Stesmans, 2000), and MgO's barriers on GaN are 2.3 eV for holes and 0.1 for electrons, against a measured 1.2 and 2.8 (Supardan and colleagues, 2019)."], "why_null": "On GaN, this method put the conduction edge about 3 eV too low for MgO, and 1.5 eV too high for an oxide of Al and Ti, so it gives no barrier for electrons for insulators like those.", "percent_of_stacks_with_a_gap": 100.0, "channel_gap_ev": 3.137, "values": {"electron_barrier_ev": null, "hole_barrier_ev": 1.834, "insulator_gap_ev": 5.7, "density_g_cm3": 2.801, "optical_permittivity": 2.802}, "standard_errors_of_sampling": {"electron_barrier_ev": null, "hole_barrier_ev": 0.196, "insulator_gap_ev": 0.168, "density_g_cm3": 0.012, "optical_permittivity": 0.012}, "partly_crystallised_but_counted_with_the_rest": {"stacks": "0 of 10", "cells_of_the_glass": "0 of 6"}, "definitions": "The barrier for holes is the channel's valence edge less the insulator's, and that for electrons is the insulator's conduction edge less the channel's. By our own rule, the glass's valence edge passes over one filled level for every 20 anions, which in oxides usually puts it 0.2 to 0.7 eV under the highest, and with nitrogen can put it further. Its conduction edge passes over up to as many empty levels that are spread over fewer than ten atoms.", "run_times": ["r²SCAN and HSE06 on the channel's crystal in our DFT code (8 atoms): 8 s on 16 vCPUs (Intel Xeon).", "melt, quench and vibrations of the glass with PET-MAD, 6 runs (129 atoms): 1,455 to 1,826 s each on 4 vCPUs (Intel Xeon).", "r²SCAN relaxation of the glass in our DFT code, 6 runs (129 atoms): 192 to 346 s each on 16 vCPUs (Intel Xeon).", "levels of the glass in our DFT code, once with HSE06 and twice with dielectric-dependent PBE0, 6 runs (129 atoms): 408 to 715 s each on 16 vCPUs (Intel Xeon).", "melt and quench of the insulator on the channel with PET-MAD, 10 runs (297 atoms): 570 to 1,697 s each on 16 vCPUs (AMD EPYC, Intel Xeon).", "r²SCAN relaxation of the stack in our DFT code, 10 runs (393 atoms): 175 to 640 s each on 16 vCPUs (Intel Xeon)."]}